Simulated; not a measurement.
{"formula": "TlAlMo2O8", "space_group": "P-3m1", "property": "electronic permittivity and Born charges", "method": {"name": "HSE06 perturbation theory, with the ions held, on the structure from r²SCAN", "program": "dft", "known_error": "In our tests of HSE06 on 19 crystals without moments, the electronic permittivity was typically 2% from the measured one, and at worst 35% too low."}, "notes": ["The indices and the reflectance, at normal incidence, hold well below the gap and above the vibrations, and the polarisability is by Clausius and Mossotti's relation. A single permittivity is a mean over directions, and the single index and the reflectance follow from the mean electronic permittivity. The principal indices are listed lowest first, and the birefringence is their spread.", "Tensors have x along a and y in the plane of a and b, and a Born tensor is that of the atom at its site's listed position, with a row for each direction of the field. An element's sites are numbered in the structure's order.", "The structure's stability wasn't tested in HSE06.", "The values leave out spin–orbit coupling.", "The remaining notes are on the crystal's structure and ground state.", "In a wide-gap oxide of Ti, V, Nb, Ta, Mo or W, the gap in r²SCAN is typically 0 to 15% below the measured edge of absorption, by our tests."], "structure": {"cell": {"a": 5.566, "c": 7.362}, "sites": [["Tl", "1a", 0, 0, 0], ["Al", "1b", 0, 0, 0.5], ["Mo", "2d", "1/3", "2/3", 0.2738], ["O", "2d", "1/3", "2/3", 0.0397], ["O", "6i", 0.1582, 0.8418, 0.3491]], "relaxed_in": "r²SCAN", "starting_structure": "a calculated one from the Materials Project"}, "values": {"electronic_permittivity": 3.15, "refractive_index": 1.78, "principal_refractive_indices": [1.741, 1.792, 1.792], "birefringence": 0.052, "reflectance_below_the_gap": 0.078, "electronic_polarisability_Å3_per_formula_unit": 19.7, "electronic_permittivity_tensor": [[3.21, 0, 0], [0, 3.21, 0], [0, 0, 3.03]], "born_charges_e": [{"site": "Tl", "mean": 1.72, "tensor": [[1.67, 0, 0], [0, 1.67, 0], [0, 0, 1.81]]}, {"site": "Al", "mean": 4.61, "tensor": [[4.76, 0, 0], [0, 4.76, 0], [0, 0, 4.33]]}, {"site": "Mo", "mean": 3.91, "tensor": [[4.09, 0, 0], [0, 4.09, 0], [0, 0, 3.56]]}, {"site": "O1", "mean": -1.29, "tensor": [[-0.76, 0, 0], [0, -0.76, 0], [0, 0, -2.34]]}, {"site": "O2", "mean": -1.93, "tensor": [[-2.82, 1.11, 0.74], [1.11, -1.54, -0.43], [0.68, -0.39, -1.43]]}]}, "ground_state": {"method": "r²SCAN", "program": "dft", "energy_above_hull_meV_per_atom": 0, "magnetic_order": "none"}, "run_times": {"this_property": ["HSE06 single point (12 atoms, 18 k-points): 11 s on 16 vCPUs (Intel Xeon).", "HSE06 DFPT permittivity and Born charges with their ground state (12 atoms, 18 k-points, further k-points of its own for the field's response): 33 s on 16 vCPUs (Intel Xeon).", "Together these used 12 vCPU-minutes."]}}